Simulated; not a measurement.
{"formula": "Tl3PaF8", "space_group": "Pm-3m", "property": "effective masses", "method": {"name": "r²SCAN without spin–orbit coupling or phonons, as the bare bands' conductivity masses, averaged over each edge's carriers at 300 K", "program": "Our DFT code and BoltzTraP2 26.3.1"}, "notes": ["The distance to the next band is the least at one k-point, among the states within 0.1 eV of the edge.", "A density-of-states mass gives the effective density of states at 300 K, and can lie under the conductivity mass where a band isn't parabolic.", "In reality an actinide's 5f bands are much changed by spin–orbit coupling and by correlation, which are left out, so the figures for any edge that is made of them are only a rough guide.", "The remaining notes are on the crystal's structure and ground state.", "Few compounds of Pa have been made, so a missing competing phase is likelier than usual.", "Where empty 5f levels set the gap, that in r²SCAN can be far narrower than a hybrid functional's, and we haven't tested it against measurement.", "With spin–orbit coupling a gap in r²SCAN is usually too narrow, so it needn't be nearer the real one than the gap without."], "caution": "Some of these results are doubtful; see the notes after them.", "values": {"electron_mass_mₑ": 11, "electron_density_of_states_mass_mₑ": 5.6, "effective_density_of_conduction_states_at_300_K_per_cm3": 3.3e+20, "conduction_bottom_at": "R", "distance_to_the_next_conduction_band_eV": 0.0, "hole_mass_mₑ": 3.2, "hole_density_of_states_mass_mₑ": 7.0, "effective_density_of_valence_states_at_300_K_per_cm3": 4.7e+20, "valence_top_at": "R", "distance_to_the_next_valence_band_eV": 0.0}, "structure": {"cell": {"a": 6.142}, "sites": [["Tl", "3c", 0, 0.5, 0.5], ["Pa", "1a", 0, 0, 0], ["F", "8g", 0.2085, 0.2085, 0.2085]], "relaxed_in": "r²SCAN", "starting_structure": "a calculated one from the Alexandria database"}, "ground_state": {"method": "r²SCAN", "program": "our DFT code", "energy_above_hull_meV_per_atom": 7, "magnetic_order": "none"}, "repeats": [{"of": "a calculation of effective masses", "report": ["Carrier masses, on the structure that our DFT code relaxed, by BoltzTraP2 on VASP's bands in r²SCAN without spin–orbit coupling, whose gap is 3.62 eV. They are averaged over the carriers in all of a band edge's valleys at 300 K, with one relaxation time.", "Electrons, whose edge lies at R: 5.55 mₑ in all directions. Their density-of-states mass, with all bands and valleys, is 3.07 mₑ. At the edge's own wavevector, the next band lies 0.15 eV higher. Among the states within 0.1 eV of the edge, that vertical distance falls to zero.", "Holes, whose edge lies at R: 3.23 mₑ in all directions. Their density-of-states mass, with all bands and valleys, is 6.99 mₑ. Three bands meet at the edge, to within 5 meV.", "Each run chooses its own uniform k-mesh, which here has 256 points, so part of any difference from another run may be the mesh's.", "In reality an actinide's 5f bands are much changed by spin–orbit coupling and by correlation, which are left out, so the figures for any edge that is made of them are only a rough guide."], "run_times": {"this_calculation": ["BoltzTraP2, band interpolation and Boltzmann transport (12 atoms, 10 bands, 134 irreducible k-points): 8 s on 4 vCPUs (Intel Xeon)."]}}], "notes_on_the_results": {"notes": ["Three bands meet at the valence top, to within 5 meV."], "on_the_method": {"known_error": "We have no test on bands as narrow as its electrons' and holes', whose masses depend strongly on the functional, and whose real carriers often hop as small polarons."}}, "run_times": {"this_property": ["Our DFT code, r²SCAN single point with band energies, 3 runs (12 atoms, 54 k-points): from 6 s (bands at 13 k-points) to 10 s (bands at 45 k-points) on 4 vCPUs (AMD EPYC), summing to 24 s.", "Our DFT code, r²SCAN single point with band energies, 3 runs (12 atoms, 54 k-points): from 6 s (bands at 88 k-points) to 13 s (bands at 320 k-points) on 16 vCPUs (AMD EPYC), summing to 31 s.", "BoltzTraP2, band interpolation and Boltzmann transport (12 atoms, 10 bands, 129 irreducible k-points): 7 s on 4 vCPUs (Intel Xeon).", "Together these used 10 vCPU-minutes."]}}